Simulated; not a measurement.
{"series": "A molecule breaks one of a surface atom's bonds (the etchant: H₂O; the proton's relay: none; the surface: Si(111), with one H on each top Si atom; the site: 1; the bond: to *Si (a back bond); the atom's bonds to the solid: 1; the added atom: Si)", "what_changes": "the atom's end groups", "about": "These values are gathered from the members' own records, and the series may have further members that aren't given here. A pair of members is compared in the methods that have both. The methods disagree on it if two put it in opposite orders, each by more than any stated margin, and it's otherwise too close to tell if one is within that margin. Signs are counted likewise. A percentage is null where the mean size is within the margin. Agreement between methods doesn't show that they're right.", "quantities": [{"quantity": "the barrier from the lowest earlier minimum on the surface to the saddle, in eV", "methods_and_checks": ["Plane-wave PAW DFT on slabs in VASP 6.6.1, with no zero-point terms. A learned potential proposed the structures, r²SCAN+rVV10 converged them, and any other method is a single point on those. Where 17 saddles from the same search were set against experiments, mostly for small molecules on silicon and metals, r²SCAN+rVV10's energy from the gas was off by 0.38 eV on average (70% of their mean size), and too low in 16. Against seven measured activation energies of eliminations from silanes, halodisilanes and germanes in the gas, r²SCAN+rVV10 with zero-point terms was off by 0.18 eV on average (8%), and missed our mark on the changes between like reactions (0.28 eV off, or about 100% of their mean size). On those molecules ωB97M-V (7%) and CCSD(T) (5%) met our marks. The highest step of one atom's removal didn't predict the measured activation energies of eight whole etches of Si and SiO₂, and missed our mark. Three of those, all by halogens or their atoms, had a stage for which no path to a stable product was found, and the other five were off by 0.8 eV on average (about 80%). These checks, and any counts of repeated searches, are from calculations in our DFT code, another code. The quickest 26 of 28 steps that were searched afresh in both codes had the same sort of outcome, though in one a search found only a part of the path. Their r²SCAN+rVV10 barriers and other energies differed by a mean 0.018 eV (under 2%), and by at most 0.05 eV but for two reaction energies (0.13 and 0.28 eV), whose searches probably found different products. The other 2 weren't compared. RPBE has no dispersion term, so can put a state that dispersion binds, as it does a large adsorbed molecule, far too high. The methods' agreement is therefore also counted without it. A value “on a cluster” is a hybrid's on the slab, corrected to the named method on a cluster that is cut from it, and so isn't independent of that hybrid's."], "members": [{"member": "Br₃", "r²SCAN+rVV10": 1.81, "HSE06-D3(BJ)": 1.94, "rev-vdW-DF2": 1.79, "RPBE": 1.72, "ωB97M-V on a cluster": 1.98}, {"member": "Cl₃", "r²SCAN+rVV10": 1.76, "CCSD(T) on a cluster": 2.03, "HSE06-D3(BJ)": 1.87, "rev-vdW-DF2": 1.75, "RPBE": 1.74, "ωB97M-V on a cluster": 1.92}, {"member": "HCl₂", "r²SCAN+rVV10": 1.45, "CCSD(T) on a cluster": 1.7, "HSE06-D3(BJ)": 1.54, "rev-vdW-DF2": 1.44, "RPBE": 1.45, "ωB97M-V on a cluster": 1.59}, {"member": "HF₂", "r²SCAN+rVV10": 1.23, "CCSD(T) on a cluster": 1.49, "HSE06-D3(BJ)": 1.31, "rev-vdW-DF2": 1.24, "RPBE": 1.35, "ωB97M-V on a cluster": 1.37}, {"member": "H₂(OH)", "r²SCAN+rVV10": 1.35, "CCSD(T) on a cluster": 1.51, "HSE06-D3(BJ)": 1.38, "rev-vdW-DF2": 1.34, "RPBE": 1.45, "ωB97M-V on a cluster": 1.4}, {"member": "H₂F", "r²SCAN+rVV10": 1.16, "CCSD(T) on a cluster": 1.37, "HSE06-D3(BJ)": 1.2, "rev-vdW-DF2": 1.14, "RPBE": 1.2, "ωB97M-V on a cluster": 1.25}, {"member": "I₃", "note": "Its own record lists a doubt.", "r²SCAN+rVV10": 1.84, "HSE06-D3(BJ)": 1.99, "rev-vdW-DF2": 1.81, "RPBE": 1.73, "ωB97M-V on a cluster": 2.04}], "agreement": {"margin": 0.03, "all methods but RPBE and ωB97M-V on a cluster and CCSD(T) on a cluster": {"on_each_member's_sign": {"agree": 7, "disagree": 0}, "on_each_pair's_order": {"agree": 20, "disagree": 0, "too_close_to_tell": 1}}, "all methods": {"on_each_member's_sign": {"agree": 7, "disagree": 0}, "on_each_pair's_order": {"agree": 16, "disagree": 0, "too_close_to_tell": 5}}, "HSE06-D3(BJ) against r²SCAN+rVV10": {"on_each_member's_sign": {"agree": 7, "disagree": 0}, "on_each_pair's_order": {"agree": 20, "disagree": 0, "too_close_to_tell": 1}, "mean_difference": 0.09, "mean_absolute_difference_as_percent_of_the_mean_size": 5.9, "mean_absolute_difference_in_changes_between_members_as_percent_of_their_mean_size": 15.8}, "rev-vdW-DF2 against r²SCAN+rVV10": {"on_each_member's_sign": {"agree": 7, "disagree": 0}, "on_each_pair's_order": {"agree": 20, "disagree": 0, "too_close_to_tell": 1}, "mean_difference": -0.0129, "mean_absolute_difference_as_percent_of_the_mean_size": 1.0, "mean_absolute_difference_in_changes_between_members_as_percent_of_their_mean_size": 4.2}, "RPBE against r²SCAN+rVV10": {"on_each_member's_sign": {"agree": 7, "disagree": 0}, "on_each_pair's_order": {"agree": 17, "disagree": 0, "too_close_to_tell": 4}, "mean_difference": 0.00571, "mean_absolute_difference_as_percent_of_the_mean_size": 4.5, "mean_absolute_difference_in_changes_between_members_as_percent_of_their_mean_size": 31.3}, "ωB97M-V on a cluster against r²SCAN+rVV10": {"on_each_member's_sign": {"agree": 7, "disagree": 0}, "on_each_pair's_order": {"agree": 19, "disagree": 0, "too_close_to_tell": 2}, "mean_difference": 0.136, "mean_absolute_difference_as_percent_of_the_mean_size": 9.0, "mean_absolute_difference_in_changes_between_members_as_percent_of_their_mean_size": 17.5}, "CCSD(T) on a cluster against r²SCAN+rVV10": {"on_each_member's_sign": {"agree": 5, "disagree": 0}, "on_each_pair's_order": {"agree": 9, "disagree": 0, "too_close_to_tell": 1}, "mean_difference": 0.23, "mean_absolute_difference_as_percent_of_the_mean_size": 16.5, "mean_absolute_difference_in_changes_between_members_as_percent_of_their_mean_size": 19.0}}}, {"quantity": "the largest rise on the whole way from the reactants to the products, any desorption included, in eV", "methods_and_checks": ["Plane-wave PAW DFT on slabs in VASP 6.6.1, with no zero-point terms. A learned potential proposed the structures, r²SCAN+rVV10 converged them, and any other method is a single point on those. Where 17 saddles from the same search were set against experiments, mostly for small molecules on silicon and metals, r²SCAN+rVV10's energy from the gas was off by 0.38 eV on average (70% of their mean size), and too low in 16. Against seven measured activation energies of eliminations from silanes, halodisilanes and germanes in the gas, r²SCAN+rVV10 with zero-point terms was off by 0.18 eV on average (8%), and missed our mark on the changes between like reactions (0.28 eV off, or about 100% of their mean size). On those molecules ωB97M-V (7%) and CCSD(T) (5%) met our marks. The highest step of one atom's removal didn't predict the measured activation energies of eight whole etches of Si and SiO₂, and missed our mark. Three of those, all by halogens or their atoms, had a stage for which no path to a stable product was found, and the other five were off by 0.8 eV on average (about 80%). These checks, and any counts of repeated searches, are from calculations in our DFT code, another code. The quickest 26 of 28 steps that were searched afresh in both codes had the same sort of outcome, though in one a search found only a part of the path. Their r²SCAN+rVV10 barriers and other energies differed by a mean 0.018 eV (under 2%), and by at most 0.05 eV but for two reaction energies (0.13 and 0.28 eV), whose searches probably found different products. The other 2 weren't compared. RPBE has no dispersion term, so can put a state that dispersion binds, as it does a large adsorbed molecule, far too high. The methods' agreement is therefore also counted without it. A value “on a cluster” is a hybrid's on the slab, corrected to the named method on a cluster that is cut from it, and so isn't independent of that hybrid's."], "members": [{"member": "Br₃", "r²SCAN+rVV10": 1.81, "HSE06-D3(BJ)": 1.94, "rev-vdW-DF2": 1.79, "RPBE": 1.79, "ωB97M-V on a cluster": 1.98}, {"member": "Cl₃", "r²SCAN+rVV10": 1.76, "CCSD(T) on a cluster": 2.03, "HSE06-D3(BJ)": 1.87, "rev-vdW-DF2": 1.75, "RPBE": 1.81, "ωB97M-V on a cluster": 1.92}, {"member": "HCl₂", "r²SCAN+rVV10": 1.45, "CCSD(T) on a cluster": 1.7, "HSE06-D3(BJ)": 1.54, "rev-vdW-DF2": 1.44, "RPBE": 1.5, "ωB97M-V on a cluster": 1.59}, {"member": "HF₂", "r²SCAN+rVV10": 1.23, "CCSD(T) on a cluster": 1.49, "HSE06-D3(BJ)": 1.31, "rev-vdW-DF2": 1.24, "RPBE": 1.38, "ωB97M-V on a cluster": 1.37}, {"member": "H₂(OH)", "r²SCAN+rVV10": 1.35, "CCSD(T) on a cluster": 1.51, "HSE06-D3(BJ)": 1.38, "rev-vdW-DF2": 1.34, "RPBE": 1.45, "ωB97M-V on a cluster": 1.4}, {"member": "H₂F", "r²SCAN+rVV10": 1.16, "CCSD(T) on a cluster": 1.37, "HSE06-D3(BJ)": 1.2, "rev-vdW-DF2": 1.14, "RPBE": 1.27, "ωB97M-V on a cluster": 1.25}, {"member": "I₃", "note": "Its own record lists a doubt.", "r²SCAN+rVV10": 1.84, "HSE06-D3(BJ)": 1.99, "rev-vdW-DF2": 1.81, "RPBE": 1.77, "ωB97M-V on a cluster": 2.04}], "agreement": {"margin": 0.03, "all methods but RPBE and ωB97M-V on a cluster and CCSD(T) on a cluster": {"on_each_member's_sign": {"agree": 7, "disagree": 0}, "on_each_pair's_order": {"agree": 20, "disagree": 0, "too_close_to_tell": 1}}, "all methods": {"on_each_member's_sign": {"agree": 7, "disagree": 0}, "on_each_pair's_order": {"agree": 17, "disagree": 1, "too_close_to_tell": 3}}, "HSE06-D3(BJ) against r²SCAN+rVV10": {"on_each_member's_sign": {"agree": 7, "disagree": 0}, "on_each_pair's_order": {"agree": 20, "disagree": 0, "too_close_to_tell": 1}, "mean_difference": 0.09, "mean_absolute_difference_as_percent_of_the_mean_size": 5.9, "mean_absolute_difference_in_changes_between_members_as_percent_of_their_mean_size": 15.8}, "rev-vdW-DF2 against r²SCAN+rVV10": {"on_each_member's_sign": {"agree": 7, "disagree": 0}, "on_each_pair's_order": {"agree": 20, "disagree": 0, "too_close_to_tell": 1}, "mean_difference": -0.0129, "mean_absolute_difference_as_percent_of_the_mean_size": 1.0, "mean_absolute_difference_in_changes_between_members_as_percent_of_their_mean_size": 4.2}, "RPBE against r²SCAN+rVV10": {"on_each_member's_sign": {"agree": 7, "disagree": 0}, "on_each_pair's_order": {"agree": 18, "disagree": 1, "too_close_to_tell": 2}, "mean_difference": 0.0529, "mean_absolute_difference_as_percent_of_the_mean_size": 5.2, "mean_absolute_difference_in_changes_between_members_as_percent_of_their_mean_size": 26.9}, "ωB97M-V on a cluster against r²SCAN+rVV10": {"on_each_member's_sign": {"agree": 7, "disagree": 0}, "on_each_pair's_order": {"agree": 19, "disagree": 0, "too_close_to_tell": 2}, "mean_difference": 0.136, "mean_absolute_difference_as_percent_of_the_mean_size": 9.0, "mean_absolute_difference_in_changes_between_members_as_percent_of_their_mean_size": 17.5}, "CCSD(T) on a cluster against r²SCAN+rVV10": {"on_each_member's_sign": {"agree": 5, "disagree": 0}, "on_each_pair's_order": {"agree": 9, "disagree": 0, "too_close_to_tell": 1}, "mean_difference": 0.23, "mean_absolute_difference_as_percent_of_the_mean_size": 16.5, "mean_absolute_difference_in_changes_between_members_as_percent_of_their_mean_size": 19.0}}}, {"quantity": "the saddle's energy from the gas, in eV", "methods_and_checks": ["Plane-wave PAW DFT on slabs in VASP 6.6.1, with no zero-point terms. A learned potential proposed the structures, r²SCAN+rVV10 converged them, and any other method is a single point on those. Where 17 saddles from the same search were set against experiments, mostly for small molecules on silicon and metals, r²SCAN+rVV10's energy from the gas was off by 0.38 eV on average (70% of their mean size), and too low in 16. Against seven measured activation energies of eliminations from silanes, halodisilanes and germanes in the gas, r²SCAN+rVV10 with zero-point terms was off by 0.18 eV on average (8%), and missed our mark on the changes between like reactions (0.28 eV off, or about 100% of their mean size). On those molecules ωB97M-V (7%) and CCSD(T) (5%) met our marks. The highest step of one atom's removal didn't predict the measured activation energies of eight whole etches of Si and SiO₂, and missed our mark. Three of those, all by halogens or their atoms, had a stage for which no path to a stable product was found, and the other five were off by 0.8 eV on average (about 80%). These checks, and any counts of repeated searches, are from calculations in our DFT code, another code. The quickest 26 of 28 steps that were searched afresh in both codes had the same sort of outcome, though in one a search found only a part of the path. Their r²SCAN+rVV10 barriers and other energies differed by a mean 0.018 eV (under 2%), and by at most 0.05 eV but for two reaction energies (0.13 and 0.28 eV), whose searches probably found different products. The other 2 weren't compared. RPBE has no dispersion term, so can put a state that dispersion binds, as it does a large adsorbed molecule, far too high. The methods' agreement is therefore also counted without it. A value “on a cluster” is a hybrid's on the slab, corrected to the named method on a cluster that is cut from it, and so isn't independent of that hybrid's."], "members": [{"member": "Br₃", "r²SCAN+rVV10": 1.59, "HSE06-D3(BJ)": 1.75, "rev-vdW-DF2": 1.6, "RPBE": 1.79, "ωB97M-V on a cluster": 1.8}, {"member": "Cl₃", "r²SCAN+rVV10": 1.55, "CCSD(T) on a cluster": 1.87, "HSE06-D3(BJ)": 1.68, "rev-vdW-DF2": 1.56, "RPBE": 1.81, "ωB97M-V on a cluster": 1.74}, {"member": "HCl₂", "r²SCAN+rVV10": 1.23, "CCSD(T) on a cluster": 1.53, "HSE06-D3(BJ)": 1.35, "rev-vdW-DF2": 1.25, "RPBE": 1.5, "ωB97M-V on a cluster": 1.41}, {"member": "HF₂", "r²SCAN+rVV10": 1.0, "CCSD(T) on a cluster": 1.29, "HSE06-D3(BJ)": 1.11, "rev-vdW-DF2": 1.04, "RPBE": 1.38, "ωB97M-V on a cluster": 1.17}, {"member": "H₂(OH)", "r²SCAN+rVV10": 0.96, "CCSD(T) on a cluster": 1.18, "HSE06-D3(BJ)": 1.01, "rev-vdW-DF2": 0.97, "RPBE": 1.31, "ωB97M-V on a cluster": 1.05}, {"member": "H₂F", "r²SCAN+rVV10": 0.94, "CCSD(T) on a cluster": 1.19, "HSE06-D3(BJ)": 1.01, "rev-vdW-DF2": 0.94, "RPBE": 1.27, "ωB97M-V on a cluster": 1.07}, {"member": "I₃", "note": "Its own record lists a doubt.", "r²SCAN+rVV10": 1.6, "HSE06-D3(BJ)": 1.78, "rev-vdW-DF2": 1.6, "RPBE": 1.77, "ωB97M-V on a cluster": 1.85}], "agreement": {"margin": 0.03, "all methods but RPBE and ωB97M-V on a cluster and CCSD(T) on a cluster": {"on_each_member's_sign": {"agree": 7, "disagree": 0}, "on_each_pair's_order": {"agree": 19, "disagree": 0, "too_close_to_tell": 2}}, "all methods": {"on_each_member's_sign": {"agree": 7, "disagree": 0}, "on_each_pair's_order": {"agree": 17, "disagree": 1, "too_close_to_tell": 3}}, "HSE06-D3(BJ) against r²SCAN+rVV10": {"on_each_member's_sign": {"agree": 7, "disagree": 0}, "on_each_pair's_order": {"agree": 19, "disagree": 0, "too_close_to_tell": 2}, "mean_difference": 0.117, "mean_absolute_difference_as_percent_of_the_mean_size": 9.2, "mean_absolute_difference_in_changes_between_members_as_percent_of_their_mean_size": 15.6}, "rev-vdW-DF2 against r²SCAN+rVV10": {"on_each_member's_sign": {"agree": 7, "disagree": 0}, "on_each_pair's_order": {"agree": 19, "disagree": 0, "too_close_to_tell": 2}, "mean_difference": 0.0129, "mean_absolute_difference_as_percent_of_the_mean_size": 1.0, "mean_absolute_difference_in_changes_between_members_as_percent_of_their_mean_size": 4.2}, "RPBE against r²SCAN+rVV10": {"on_each_member's_sign": {"agree": 7, "disagree": 0}, "on_each_pair's_order": {"agree": 17, "disagree": 1, "too_close_to_tell": 3}, "mean_difference": 0.28, "mean_absolute_difference_as_percent_of_the_mean_size": 22.1, "mean_absolute_difference_in_changes_between_members_as_percent_of_their_mean_size": 26.4}, "ωB97M-V on a cluster against r²SCAN+rVV10": {"on_each_member's_sign": {"agree": 7, "disagree": 0}, "on_each_pair's_order": {"agree": 19, "disagree": 0, "too_close_to_tell": 2}, "mean_difference": 0.174, "mean_absolute_difference_as_percent_of_the_mean_size": 13.8, "mean_absolute_difference_in_changes_between_members_as_percent_of_their_mean_size": 17.4}, "CCSD(T) on a cluster against r²SCAN+rVV10": {"on_each_member's_sign": {"agree": 5, "disagree": 0}, "on_each_pair's_order": {"agree": 9, "disagree": 0, "too_close_to_tell": 1}, "mean_difference": 0.276, "mean_absolute_difference_as_percent_of_the_mean_size": 24.3, "mean_absolute_difference_in_changes_between_members_as_percent_of_their_mean_size": 16.8}}}, {"quantity": "the adsorption energy, in eV", "methods_and_checks": ["Plane-wave PAW DFT on slabs in VASP 6.6.1, with no zero-point terms. A learned potential proposed the structures, r²SCAN+rVV10 converged them, and any other method is a single point on those. Where 17 saddles from the same search were set against experiments, mostly for small molecules on silicon and metals, r²SCAN+rVV10's energy from the gas was off by 0.38 eV on average (70% of their mean size), and too low in 16. Against seven measured activation energies of eliminations from silanes, halodisilanes and germanes in the gas, r²SCAN+rVV10 with zero-point terms was off by 0.18 eV on average (8%), and missed our mark on the changes between like reactions (0.28 eV off, or about 100% of their mean size). On those molecules ωB97M-V (7%) and CCSD(T) (5%) met our marks. The highest step of one atom's removal didn't predict the measured activation energies of eight whole etches of Si and SiO₂, and missed our mark. Three of those, all by halogens or their atoms, had a stage for which no path to a stable product was found, and the other five were off by 0.8 eV on average (about 80%). These checks, and any counts of repeated searches, are from calculations in our DFT code, another code. The quickest 26 of 28 steps that were searched afresh in both codes had the same sort of outcome, though in one a search found only a part of the path. Their r²SCAN+rVV10 barriers and other energies differed by a mean 0.018 eV (under 2%), and by at most 0.05 eV but for two reaction energies (0.13 and 0.28 eV), whose searches probably found different products. The other 2 weren't compared. RPBE has no dispersion term, so can put a state that dispersion binds, as it does a large adsorbed molecule, far too high. The methods' agreement is therefore also counted without it. A value “on a cluster” is a hybrid's on the slab, corrected to the named method on a cluster that is cut from it, and so isn't independent of that hybrid's."], "members": [{"member": "Br₃", "r²SCAN+rVV10": -0.22, "HSE06-D3(BJ)": -0.19, "rev-vdW-DF2": -0.19, "RPBE": 0.08, "ωB97M-V on a cluster": -0.18}, {"member": "Cl₃", "r²SCAN+rVV10": -0.21, "CCSD(T) on a cluster": -0.16, "HSE06-D3(BJ)": -0.19, "rev-vdW-DF2": -0.19, "RPBE": 0.07, "ωB97M-V on a cluster": -0.18}, {"member": "HCl₂", "r²SCAN+rVV10": -0.22, "CCSD(T) on a cluster": -0.17, "HSE06-D3(BJ)": -0.19, "rev-vdW-DF2": -0.2, "RPBE": 0.05, "ωB97M-V on a cluster": -0.18}, {"member": "HF₂", "r²SCAN+rVV10": -0.23, "CCSD(T) on a cluster": -0.2, "HSE06-D3(BJ)": -0.21, "rev-vdW-DF2": -0.21, "RPBE": 0.03, "ωB97M-V on a cluster": -0.2}, {"member": "H₂(OH)", "r²SCAN+rVV10": -0.39, "CCSD(T) on a cluster": -0.33, "HSE06-D3(BJ)": -0.37, "rev-vdW-DF2": -0.37, "RPBE": -0.14, "ωB97M-V on a cluster": -0.35}, {"member": "H₂F", "r²SCAN+rVV10": -0.23, "CCSD(T) on a cluster": -0.18, "HSE06-D3(BJ)": -0.19, "rev-vdW-DF2": -0.2, "RPBE": 0.07, "ωB97M-V on a cluster": -0.18}, {"member": "I₃", "note": "Its own record lists a doubt.", "r²SCAN+rVV10": -0.23, "HSE06-D3(BJ)": -0.21, "rev-vdW-DF2": -0.21, "RPBE": 0.04, "ωB97M-V on a cluster": -0.19}], "agreement": {"margin": 0.03, "all methods but RPBE and ωB97M-V on a cluster and CCSD(T) on a cluster": {"on_each_member's_sign": {"agree": 7, "disagree": 0}, "on_each_pair's_order": {"agree": 6, "disagree": 0, "too_close_to_tell": 15}}, "all methods": {"on_each_member's_sign": {"agree": 1, "disagree": 5, "too_close_to_tell": 1}, "on_each_pair's_order": {"agree": 6, "disagree": 0, "too_close_to_tell": 15}}, "HSE06-D3(BJ) against r²SCAN+rVV10": {"on_each_member's_sign": {"agree": 7, "disagree": 0}, "on_each_pair's_order": {"agree": 6, "disagree": 0, "too_close_to_tell": 15}, "mean_difference": 0.0257, "mean_absolute_difference_as_percent_of_the_mean_size": 10.4, "mean_absolute_difference_in_changes_between_members_as_percent_of_their_mean_size": 15.8}, "rev-vdW-DF2 against r²SCAN+rVV10": {"on_each_member's_sign": {"agree": 7, "disagree": 0}, "on_each_pair's_order": {"agree": 6, "disagree": 0, "too_close_to_tell": 15}, "mean_difference": 0.0229, "mean_absolute_difference_as_percent_of_the_mean_size": 9.2, "mean_absolute_difference_in_changes_between_members_as_percent_of_their_mean_size": 8.8}, "RPBE against r²SCAN+rVV10": {"on_each_member's_sign": {"agree": 1, "disagree": 5, "too_close_to_tell": 1}, "on_each_pair's_order": {"agree": 6, "disagree": 0, "too_close_to_tell": 15}, "mean_difference": 0.276, "mean_absolute_difference_as_percent_of_the_mean_size": 111.6, "mean_absolute_difference_in_changes_between_members_as_percent_of_their_mean_size": 42.1}, "ωB97M-V on a cluster against r²SCAN+rVV10": {"on_each_member's_sign": {"agree": 7, "disagree": 0}, "on_each_pair's_order": {"agree": 6, "disagree": 0, "too_close_to_tell": 15}, "mean_difference": 0.0386, "mean_absolute_difference_as_percent_of_the_mean_size": 15.6, "mean_absolute_difference_in_changes_between_members_as_percent_of_their_mean_size": 14.0}, "CCSD(T) on a cluster against r²SCAN+rVV10": {"on_each_member's_sign": {"agree": 5, "disagree": 0}, "on_each_pair's_order": {"agree": 4, "disagree": 0, "too_close_to_tell": 6}, "mean_difference": 0.048, "mean_absolute_difference_as_percent_of_the_mean_size": 18.8, "mean_absolute_difference_in_changes_between_members_as_percent_of_their_mean_size": 16.2}}}, {"quantity": "the reaction energy, in eV", "methods_and_checks": ["Plane-wave PAW DFT on slabs in VASP 6.6.1, with no zero-point terms. A learned potential proposed the structures, r²SCAN+rVV10 converged them, and any other method is a single point on those. Where 17 saddles from the same search were set against experiments, mostly for small molecules on silicon and metals, r²SCAN+rVV10's energy from the gas was off by 0.38 eV on average (70% of their mean size), and too low in 16. Against seven measured activation energies of eliminations from silanes, halodisilanes and germanes in the gas, r²SCAN+rVV10 with zero-point terms was off by 0.18 eV on average (8%), and missed our mark on the changes between like reactions (0.28 eV off, or about 100% of their mean size). On those molecules ωB97M-V (7%) and CCSD(T) (5%) met our marks. The highest step of one atom's removal didn't predict the measured activation energies of eight whole etches of Si and SiO₂, and missed our mark. Three of those, all by halogens or their atoms, had a stage for which no path to a stable product was found, and the other five were off by 0.8 eV on average (about 80%). These checks, and any counts of repeated searches, are from calculations in our DFT code, another code. The quickest 26 of 28 steps that were searched afresh in both codes had the same sort of outcome, though in one a search found only a part of the path. Their r²SCAN+rVV10 barriers and other energies differed by a mean 0.018 eV (under 2%), and by at most 0.05 eV but for two reaction energies (0.13 and 0.28 eV), whose searches probably found different products. The other 2 weren't compared. RPBE has no dispersion term, so can put a state that dispersion binds, as it does a large adsorbed molecule, far too high. The methods' agreement is therefore also counted without it. A value “on a cluster” is a hybrid's on the slab, corrected to the named method on a cluster that is cut from it, and so isn't independent of that hybrid's."], "members": [{"member": "Br₃", "r²SCAN+rVV10": -0.59, "HSE06-D3(BJ)": -0.13, "rev-vdW-DF2": -0.35, "RPBE": -1.08, "ωB97M-V on a cluster": -0.42}, {"member": "Cl₃", "r²SCAN+rVV10": -0.67, "CCSD(T) on a cluster": -0.53, "HSE06-D3(BJ)": -0.29, "rev-vdW-DF2": -0.45, "RPBE": -1.05, "ωB97M-V on a cluster": -0.55}, {"member": "HCl₂", "r²SCAN+rVV10": -0.76, "CCSD(T) on a cluster": -0.65, "HSE06-D3(BJ)": -0.43, "rev-vdW-DF2": -0.59, "RPBE": -1.03, "ωB97M-V on a cluster": -0.68}, {"member": "HF₂", "r²SCAN+rVV10": -1.02, "CCSD(T) on a cluster": -1.02, "HSE06-D3(BJ)": -0.79, "rev-vdW-DF2": -0.88, "RPBE": -1.07, "ωB97M-V on a cluster": -1.01}, {"member": "H₂(OH)", "r²SCAN+rVV10": -0.81, "CCSD(T) on a cluster": -0.79, "HSE06-D3(BJ)": -0.56, "rev-vdW-DF2": -0.68, "RPBE": -0.92, "ωB97M-V on a cluster": -0.81}, {"member": "H₂F", "r²SCAN+rVV10": -0.87, "CCSD(T) on a cluster": -0.86, "HSE06-D3(BJ)": -0.64, "rev-vdW-DF2": -0.75, "RPBE": -0.93, "ωB97M-V on a cluster": -0.87}, {"member": "I₃", "note": "Its own record lists a doubt.", "r²SCAN+rVV10": -0.56, "HSE06-D3(BJ)": 0.03, "rev-vdW-DF2": -0.31, "RPBE": -1.19, "ωB97M-V on a cluster": -0.29}], "agreement": {"margin": 0.03, "all methods but RPBE and ωB97M-V on a cluster and CCSD(T) on a cluster": {"on_each_member's_sign": {"agree": 6, "disagree": 0, "too_close_to_tell": 1}, "on_each_pair's_order": {"agree": 20, "disagree": 0, "too_close_to_tell": 1}}, "all methods": {"on_each_member's_sign": {"agree": 6, "disagree": 0, "too_close_to_tell": 1}, "on_each_pair's_order": {"agree": 3, "disagree": 13, "too_close_to_tell": 5}}, "HSE06-D3(BJ) against r²SCAN+rVV10": {"on_each_member's_sign": {"agree": 6, "disagree": 0, "too_close_to_tell": 1}, "on_each_pair's_order": {"agree": 20, "disagree": 0, "too_close_to_tell": 1}, "mean_difference": 0.353, "mean_absolute_difference_as_percent_of_the_mean_size": 46.8, "mean_absolute_difference_in_changes_between_members_as_percent_of_their_mean_size": 80.3}, "rev-vdW-DF2 against r²SCAN+rVV10": {"on_each_member's_sign": {"agree": 7, "disagree": 0}, "on_each_pair's_order": {"agree": 20, "disagree": 0, "too_close_to_tell": 1}, "mean_difference": 0.181, "mean_absolute_difference_as_percent_of_the_mean_size": 24.1, "mean_absolute_difference_in_changes_between_members_as_percent_of_their_mean_size": 33.2}, "RPBE against r²SCAN+rVV10": {"on_each_member's_sign": {"agree": 7, "disagree": 0}, "on_each_pair's_order": {"agree": 3, "disagree": 12, "too_close_to_tell": 6}, "mean_difference": -0.284, "mean_absolute_difference_as_percent_of_the_mean_size": 37.7, "mean_absolute_difference_in_changes_between_members_as_percent_of_their_mean_size": 138.0}, "ωB97M-V on a cluster against r²SCAN+rVV10": {"on_each_member's_sign": {"agree": 7, "disagree": 0}, "on_each_pair's_order": {"agree": 20, "disagree": 0, "too_close_to_tell": 1}, "mean_difference": 0.0929, "mean_absolute_difference_as_percent_of_the_mean_size": 12.3, "mean_absolute_difference_in_changes_between_members_as_percent_of_their_mean_size": 60.6}, "CCSD(T) on a cluster against r²SCAN+rVV10": {"on_each_member's_sign": {"agree": 5, "disagree": 0}, "on_each_pair's_order": {"agree": 10, "disagree": 0}, "mean_difference": 0.056, "mean_absolute_difference_as_percent_of_the_mean_size": 6.8, "mean_absolute_difference_in_changes_between_members_as_percent_of_their_mean_size": 46.9}}}]}